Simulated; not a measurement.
{"material": "amorphous SiO₂/largely crystalline HfO₂ with an oxide layer of 50% La and 50% Ta", "family": "dipole layers between amorphous silica and largely crystalline hafnia", "design": {"dopant": "La", "codopant": "Ta", "share": 50}, "added_cations_1e14_per_cm2": {"La": 3.63, "Ta": 3.63}, "method": "Learned potentials made this structure. NEP89 quenched the two films, and PET-MAD relaxed them, and then, with every mass set to 25 u, melted the middle of the stack at 5000 K, held it at 3200 K for 4.5 ps, cooled it to 1400 K in 9 ps and then to 100 K, and relaxed it. r²SCAN at 500 eV (PAW, Γ point, dipole correction) then relaxed it for up to 12 steps, towards 0.12 eV/Å. Atoms tagged 0 stayed where the potentials put them, and those tagged 2 moved as one body. The undoped stacks' and crystalline oxides' values were calculated beforehand in the DFT code, with the same PAW files. A threshold shift is the vacuum step of a blank, which is the same stack with a layer of HfO₂, less this stack's.", "check_against_measurements": "This method missed its check: for six elements, differences between mean shifts were 0.32 V off, where 0.25 was allowed and predicting no change gives 0.44. That supports a large change's direction, and not its size. The other quantities are unchecked.", "limits": "There is no silicon channel, gate metal or fixed charge, and the layer was put at the interface by hand. The potentials have no explicit long-range electrostatics. PET-MAD's energies favour large dipoles more than r²SCAN's do, so it probably exaggerates differences between layers. The slab's free faces can set its gap. The melt's height is fixed by an assumed volume for each oxide, which the added thickness mostly repeats.", "note": "This is one small glass. Its step scatters from glass to glass by 0.6 to 1.2 V, depending on the layer, so only the mean of many is a prediction. A state's shares are as the DFT code divides it among the atoms, and another division would give other shares.", "zero_of_the_shifts": "The blank only adds HfO₂ to HfO₂, which should shift nothing, yet its vacuum step lies 0.26 ± 0.05 V from that of the stack with no layer, for an unknown cause. So the zero of these shifts is unsure by about that much, and those from the blank were mostly more negative than the measured ones.", "threshold_shift_of_all_cells_V": {"mean": -0.384, "standard_error": 0.066, "cells": 128, "mean_from_the_stack_with_no_layer": -0.119}, "r2SCAN": {"vacuum_step_hafnia_less_silica_eV": -2.03, "slab_gap_eV": 3.335, "highest_filled_state_shares": {"O": 0.94, "Si": 0.02, "Hf": 0.0, "La": 0.03, "Ta": 0.0}, "lowest_empty_state_shares": {"O": 0.49, "Si": 0.0, "Hf": 0.49, "La": 0.0, "Ta": 0.01}, "threshold_shift_V": 0.355, "largest_force_left_eV_per_angstrom": 0.112, "dopants": {"La": {"effective_coordination_number": 5.09, "oxygen_bond_angstrom": 2.404, "share_of_its_oxygens_on_Si": 0.25, "share_of_its_oxygens_on_Hf": 0.62}, "Ta": {"effective_coordination_number": 4.47, "oxygen_bond_angstrom": 1.907, "share_of_its_oxygens_on_Si": 0.11, "share_of_its_oxygens_on_Hf": 0.79}}, "Si_O_Si_bridges": 44, "oxygens_on_one_Si": 8, "O_O_bonds": 0}, "structure_from_the_learned_potentials": {"cell_angstrom": [10.5, 10.5, 30.0], "elements": "O O O Si O O O Si Si Si O O O O Si O O O O O O O O O O Si Si O O O Si Si O Si O O Si O O O Si Si Si O Si O O Si O O O O O O O O Si O Si O O Si Si O Si O Si Si O Si O O O Hf O O Hf O O Hf O O O Hf O O Hf Hf Hf O O Hf Hf O O O Hf Hf O O O O O O O Hf O Hf Hf Hf O O O O O O O Hf O O Hf O O Hf O Hf O O O Hf Hf O Hf O O O O O O O O Hf Hf O La Ta O O O La O Ta Ta O O La O La O O O O O Ta O O O O", "tags": "100111011010110110000010100110101110001000001010011100100010110000110111221221111112122221112211212222122111121212221111221121111111212112222121111111111111111111111111", "positions_angstrom": [[10.438, 8.065, 13.909], [8.244, 7.063, 5.319], [1.873, 1.411, 7.138], [2.773, 5.222, 11.305], [9.944, 4.638, 13.778], [2.566, 6.411, 10.261], [1.326, 9.439, 7.407], [7.453, 6.412, 11.145], [9.674, 2.383, 9.857], [7.905, 9.722, 8.614], [5.364, 3.196, 13.177], [9.821, 8.393, 6.597], [8.934, 6.778, 11.699], [0.065, 0.801, 13.09], [4.308, 3.884, 6.527], [1.464, 2.969, 13.272], [5.415, 3.547, 10.505], [9.495, 9.501, 8.944], [7.973, 9.884, 5.403], [5.726, 4.216, 5.804], [7.394, 2.097, 5.671], [3.8, 10.243, 7.632], [6.724, 10.234, 12.382], [7.485, 3.846, 7.72], [7.527, 5.948, 9.585], [7.238, 3.66, 6.108], [0.405, 1.994, 6.887], [0.432, 2.352, 10.873], [6.905, 5.113, 12.108], [1.698, 5.361, 7.874], [5.696, 8.931, 12.116], [2.68, 9.256, 8.255], [2.864, 3.883, 10.379], [2.861, 9.875, 11.312], [8.644, 1.26, 10.667], [7.784, 0.582, 7.733], [1.443, 4.853, 6.343], [3.001, 4.612, 5.833], [4.221, 5.324, 12.063], [8.394, 4.509, 5.329], [8.338, 4.94, 8.578], [3.43, 1.327, 7.528], [1.965, 6.646, 8.813], [0.536, 7.417, 8.87], [9.172, 7.862, 12.944], [4.382, 4.26, 8.131], [9.076, 3.912, 9.683], [0.031, 8.687, 8.0], [7.431, 8.528, 7.576], [2.365, 9.726, 9.773], [2.218, 8.827, 12.314], [8.141, 7.184, 14.05], [0.649, 3.451, 6.251], [0.347, 5.81, 5.54], [7.186, 9.77, 10.014], [4.195, 2.248, 6.44], [9.213, 5.822, 5.855], [9.158, 5.789, 7.482], [5.45, 4.242, 11.989], [9.852, 1.128, 6.007], [1.508, 5.321, 12.263], [1.079, 1.733, 12.257], [8.248, 0.815, 6.18], [3.086, 7.684, 8.194], [8.273, 8.459, 6.16], [10.147, 2.132, 8.283], [1.061, 4.523, 13.604], [4.134, 3.393, 9.498], [3.798, 1.894, 9.0], [8.0, 10.358, 11.32], [1.987, 5.17, 14.783], [6.425, 7.654, 11.352], [9.145, 1.133, 22.405], [5.222, 9.969, 23.106], [7.558, 2.998, 14.536], [3.948, 2.827, 24.304], [5.421, 6.29, 22.793], [3.295, 3.541, 17.335], [7.973, 9.669, 19.77], [2.152, 4.356, 20.434], [9.696, 7.694, 18.83], [2.021, 8.313, 19.454], [3.575, 10.421, 20.185], [2.841, 7.852, 24.05], [8.958, 9.849, 16.455], [1.053, 4.503, 22.611], [5.315, 2.757, 22.763], [7.775, 1.09, 23.942], [0.384, 6.499, 22.593], [8.176, 1.893, 19.925], [5.828, 9.334, 21.102], [6.621, 0.619, 20.254], [2.601, 4.506, 23.913], [3.402, 9.807, 24.499], [8.826, 3.895, 22.036], [9.483, 8.018, 21.949], [10.483, 2.701, 22.87], [1.994, 1.118, 20.126], [6.02, 8.238, 23.595], [6.87, 6.077, 24.291], [3.807, 4.41, 22.268], [6.335, 4.475, 22.386], [6.344, 8.315, 16.187], [8.735, 9.611, 23.904], [1.147, 8.447, 23.141], [8.021, 4.918, 14.273], [0.96, 2.727, 20.938], [5.017, 9.961, 16.939], [7.531, 3.7, 20.355], [7.996, 7.711, 23.465], [5.247, 6.836, 20.458], [9.144, 2.76, 24.423], [8.841, 5.116, 16.222], [1.47, 2.836, 24.476], [1.571, 6.261, 24.354], [1.125, 0.844, 22.935], [5.698, 3.075, 16.593], [7.173, 7.87, 20.12], [4.478, 9.61, 11.309], [7.319, 6.804, 21.801], [10.232, 9.94, 22.342], [3.875, 7.88, 22.392], [8.974, 9.302, 12.103], [2.189, 1.89, 16.486], [6.159, 0.147, 24.681], [5.109, 6.136, 18.48], [5.909, 4.366, 18.955], [3.708, 0.894, 17.44], [8.784, 4.442, 19.036], [3.868, 8.517, 20.221], [4.825, 2.625, 18.416], [6.192, 5.774, 14.907], [7.907, 4.403, 23.789], [0.917, 0.628, 15.671], [6.438, 1.028, 22.377], [5.743, 2.513, 20.58], [0.858, 4.828, 18.572], [6.669, 2.842, 24.272], [9.3, 6.136, 23.801], [3.825, 1.03, 22.428], [4.026, 6.118, 24.312], [2.295, 5.169, 16.749], [2.7, 1.226, 24.074], [5.963, 0.817, 18.414], [9.16, 1.1, 14.906], [9.736, 3.994, 17.451], [3.828, 8.836, 15.74], [0.393, 10.376, 20.519], [7.053, 6.882, 18.44], [9.619, 0.298, 18.473], [4.164, 6.246, 16.585], [0.868, 6.964, 18.911], [5.172, 7.328, 15.187], [4.845, 8.483, 18.472], [1.254, 1.353, 18.346], [1.74, 9.303, 14.38], [2.437, 0.883, 11.86], [8.655, 7.649, 16.467], [0.859, 3.547, 16.41], [1.161, 6.899, 17.033], [3.164, 5.709, 19.109], [6.034, 0.552, 15.435], [5.18, 8.222, 13.497], [5.508, 2.296, 14.95], [9.125, 2.289, 17.156], [3.25, 2.803, 19.805], [1.053, 6.165, 20.751], [3.653, 1.976, 15.013]]}, "structure_after_r2SCAN": {"cell_angstrom": [10.5, 10.5, 30.0], "elements": "O O O Si O O O Si Si Si O O O O Si O O O O O O O O O O Si Si O O O Si Si O Si O O Si O O O Si Si Si O Si O O Si O O O O O O O O Si O Si O O Si Si O Si O Si Si O Si O O O Hf O O Hf O O Hf O O O Hf O O Hf Hf Hf O O Hf Hf O O O Hf Hf O O O O O O O Hf O Hf Hf Hf O O O O O O O Hf O O Hf O O Hf O Hf O O O Hf Hf O Hf O O O O O O O O Hf Hf O La Ta O O O La O Ta Ta O O La O La O O O O O Ta O O O O", "tags": "100111011010110110000010100110101110001000001010011100100010110000110111221221111112122221112211212222122111121212221111221121111111212112222121111111111111111111111111", "positions_angstrom": [[10.447, 8.052, 13.755], [8.244, 7.063, 5.319], [1.873, 1.411, 7.138], [2.765, 5.233, 11.254], [9.873, 4.743, 13.647], [2.604, 6.44, 10.239], [1.326, 9.439, 7.407], [7.426, 6.514, 11.046], [9.686, 2.433, 9.839], [7.905, 9.722, 8.614], [5.357, 3.279, 13.045], [9.821, 8.393, 6.597], [8.928, 6.864, 11.55], [0.153, 0.796, 13.027], [4.308, 3.884, 6.527], [1.374, 3.026, 13.292], [5.446, 3.624, 10.433], [9.495, 9.501, 8.944], [7.973, 9.884, 5.403], [5.726, 4.216, 5.804], [7.394, 2.097, 5.671], [3.8, 10.243, 7.632], [6.758, 10.328, 12.34], [7.485, 3.846, 7.72], [7.479, 5.968, 9.521], [7.238, 3.66, 6.108], [0.405, 1.994, 6.887], [0.432, 2.428, 10.862], [6.875, 5.241, 12.042], [1.698, 5.361, 7.874], [5.705, 9.062, 11.991], [2.68, 9.256, 8.255], [2.877, 3.88, 10.362], [2.904, 10.001, 11.278], [8.641, 1.35, 10.648], [7.784, 0.582, 7.733], [1.443, 4.853, 6.343], [3.001, 4.612, 5.833], [4.198, 5.39, 12.021], [8.394, 4.509, 5.329], [8.338, 4.94, 8.578], [3.43, 1.327, 7.528], [1.965, 6.646, 8.813], [0.536, 7.417, 8.87], [9.186, 7.955, 12.783], [4.382, 4.26, 8.131], [9.098, 3.961, 9.68], [0.031, 8.687, 8.0], [7.431, 8.528, 7.576], [2.34, 9.739, 9.772], [2.347, 9.008, 12.382], [8.076, 7.373, 13.849], [0.649, 3.451, 6.251], [0.347, 5.81, 5.54], [7.166, 9.851, 9.991], [4.195, 2.248, 6.44], [9.213, 5.822, 5.855], [9.158, 5.789, 7.482], [5.447, 4.348, 11.891], [9.852, 1.128, 6.007], [1.426, 5.299, 12.101], [1.116, 1.798, 12.211], [8.248, 0.815, 6.18], [3.086, 7.684, 8.194], [8.273, 8.459, 6.16], [10.147, 2.132, 8.283], [0.987, 4.616, 13.496], [4.142, 3.393, 9.48], [3.798, 1.894, 9.0], [8.01, 10.449, 11.264], [1.95, 5.347, 14.591], [6.408, 7.756, 11.249], [8.975, 1.688, 22.166], [5.051, 10.524, 22.867], [7.503, 3.233, 14.415], [3.777, 3.382, 24.065], [5.25, 6.845, 22.554], [3.221, 3.852, 17.143], [7.909, 10.114, 19.552], [2.029, 4.86, 20.243], [9.789, 8.278, 18.392], [2.056, 8.782, 18.983], [3.368, 10.883, 20.036], [2.671, 8.407, 23.811], [8.904, 10.092, 16.132], [0.883, 5.058, 22.372], [5.144, 3.311, 22.524], [7.604, 1.645, 23.703], [0.213, 7.054, 22.354], [8.127, 2.436, 19.708], [5.669, 9.897, 20.9], [6.653, 1.143, 20.064], [2.43, 5.06, 23.674], [3.232, 10.362, 24.26], [8.668, 4.459, 21.803], [9.343, 8.561, 21.74], [10.312, 3.256, 22.631], [1.854, 1.646, 19.998], [5.85, 8.793, 23.356], [6.699, 6.632, 24.052], [3.637, 4.965, 22.029], [6.165, 5.03, 22.147], [6.284, 8.617, 16.058], [8.565, 10.166, 23.665], [0.976, 9.002, 22.902], [7.96, 5.138, 14.126], [0.789, 3.271, 20.728], [4.972, 10.312, 16.797], [7.439, 4.221, 20.086], [7.826, 8.266, 23.226], [5.018, 7.248, 20.306], [8.973, 3.314, 24.184], [8.802, 5.378, 16.039], [1.3, 3.39, 24.237], [1.401, 6.816, 24.115], [0.955, 1.399, 22.696], [5.639, 3.374, 16.463], [6.867, 8.426, 19.853], [4.524, 9.772, 11.164], [7.133, 7.414, 21.556], [10.062, 10.495, 22.103], [3.704, 8.435, 22.153], [9.02, 9.394, 11.973], [2.137, 2.184, 16.311], [5.988, 0.702, 24.442], [4.997, 6.523, 18.321], [5.795, 4.789, 18.714], [3.619, 1.206, 17.327], [8.734, 4.898, 18.806], [3.727, 9.018, 20.046], [4.722, 2.984, 18.263], [6.191, 6.058, 14.857], [7.737, 4.958, 23.55], [0.839, 0.84, 15.685], [6.268, 1.583, 22.138], [5.644, 2.996, 20.334], [0.769, 5.255, 18.322], [6.498, 3.397, 24.033], [9.129, 6.691, 23.562], [3.654, 1.585, 22.189], [3.856, 6.673, 24.073], [2.219, 5.457, 16.551], [2.53, 1.781, 23.835], [5.873, 1.208, 18.279], [9.129, 1.379, 14.704], [9.67, 4.26, 17.27], [3.801, 9.159, 15.638], [0.293, 10.83, 20.307], [6.979, 7.218, 18.328], [9.695, 0.487, 18.145], [4.085, 6.562, 16.425], [0.888, 7.408, 18.577], [5.127, 7.598, 15.07], [4.985, 8.936, 18.44], [1.174, 1.831, 18.203], [1.612, 9.416, 14.408], [2.492, 1.035, 11.757], [8.546, 7.889, 16.253], [0.781, 3.837, 16.233], [1.196, 7.27, 16.704], [3.014, 6.126, 18.853], [6.061, 0.812, 15.345], [5.13, 8.392, 13.354], [5.486, 2.529, 14.851], [9.041, 2.56, 16.976], [3.126, 3.302, 19.653], [0.967, 6.748, 20.501], [3.636, 2.181, 14.884]]}, "run_times": ["melt and quench of 2 cells with the learned potential PET-MAD, 64 runs (168 atoms): 2,310 to 6,753 s each on 4 vCPUs (AMD EPYC, Intel Xeon).", "r²SCAN relaxation, 128 runs (168 atoms): 128 to 709 s each on 16 vCPUs (AMD EPYC, Intel Xeon).", "HSE06 single point, 4 runs (168 atoms): 451 to 754 s each on 16 vCPUs (AMD EPYC)."]}